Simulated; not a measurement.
{"formula": "NiSi", "space_group": "C2/m", "property": "relaxed structure and formation energy", "method": {"name": "r²SCAN", "program": "dft", "known_error": "On alloys and other crystals with few anions or none in our tests, it missed measured formation enthalpies by 0.05 eV per atom and volumes by 1.5% on average. Its competing phases and elements may have used any of our builds. Put on one zero, their energies agreed within 0.13 meV per atom in nine of ten, but about one magnetic run in fifty ended in another state."}, "notes": ["A learned potential took the relaxation's first steps, and DFT finished it. No distortion of lower symmetry was looked for, except any that an order of spins or orbitals brings, so the crystal may be unstable against one.", "The hull is built from a list of measured and predicted phases of these elements, in the same method. Most of those were relaxed by a learned potential and then loosely by DFT, which in a few left the potential's cell as it was.", "In our tests the cohesive energies of 22 transition metals missed by 0.4 eV per atom on average, and a compound carries its elements' errors in proportion.", "The states at the Fermi level are averaged over about 0.1 eV.", "The formation energy is relative to ferromagnetic fcc Ni and diamond Si."], "values": {"formation_energy_eV_per_atom": -0.395, "energy_above_hull_meV_per_atom": 80, "cohesive_energy_eV_per_atom": 5.06, "band_gap_eV": 0.0, "states_at_fermi_level_per_eV_per_atom": 0.29, "unenhanced_sommerfeld_coefficient_mJ_per_K2_per_mol_of_atoms": 0.68, "density_g_per_cm3": 6.02, "volume_Å3_per_atom": 11.98, "magnetic_order": "none", "dimensions_of_bonding": 3, "is_polar": false, "nearest_neighbours_Å": {"Ni–Si": 2.28}, "neighbours": {"Ni": "6 Si at 2.28 to 2.40 Å and 3 Ni (1 at 2.55 and 2 at 2.60 Å)", "Si": "6 Ni at 2.28 to 2.40 Å and 3 Si (2 at 2.58 and 1 at 2.64 Å)"}, "lowest_mixture_of_other_formulas": [{"formula": "Ni3Si2", "space_group": "Cmcm", "share_of_atoms": 0.625, "formation_energy_eV_per_atom": -0.504, "structure_is_from": "the Materials Project"}, {"formula": "NiSi2", "space_group": "Fm-3m", "share_of_atoms": 0.375, "formation_energy_eV_per_atom": -0.351, "structure_is_from": "the Materials Project"}], "energy_above_that_mixture_meV_per_atom": 52}, "measured": ["Measured on NiSi (Pnma): Sommerfeld coefficient 0.865 mJ/(K² mol of atoms).", "Measured on NiSi (Pnma): band gap 0 eV (a metal, no gap).", "Measured on NiSi (B31 (MnP type), Pnma): density 5.86 g/cm³.", "Measured on NiSi (orthorhombic, Pnma): density 5.92 g/cm³ (theoretical density).", "Measured on NiSi (Pnma): formation enthalpy -0.447 eV/atom (298 K).", "Measured on NiSi (Pnma): formation enthalpy -86.1 kJ/mol (298 K).", "Measured on SiNi (Pnma): volume 12.15 Å³/atom (diffraction).", "Measured on SiNi (Pnma): volume 12.10 Å³/atom (diffraction)."], "structure": {"cell": {"a": 7.859, "b": 2.98, "c": 5.646, "beta": 133.56}, "sites": [["Ni", "4i", 0.0646, 0, 0.3453], ["Si", "4i", 0.2806, 0, 0.213]], "relaxed_in": "r²SCAN", "before_relaxation": {"source": "a calculated one from the Alexandria database", "space_group": "C2/m", "cell": {"a": 8.004, "b": 2.948, "c": 5.751, "beta": 133.71}, "sites": [["Ni", "4i", 0.0633, 0, 0.3436], ["Si", "4i", 0.2772, 0, 0.2113]]}}, "notes_on_the_results": {"notes": ["The crystal lies 80 meV per atom above another structure of this formula, a measured one (COD 2300558) in space group Pnma. That structure has a formation energy of −0.475 eV per atom and 11.9 Å³ per atom, and is listed with 8 atoms in its primitive cell. On its own mesh of k-points, that structure's gap is zero in r²SCAN.", "No lower state came from starting with parallel spins."]}, "run_times": {"relaxation_and_ground_state": ["The learned potential PET-OMat, first guess at the structure, which DFT may not use (4 atoms): 6 s on 4 vCPUs (AMD EPYC).", "r²SCAN single point, 4 runs (4 atoms): from 6 s (672 k-points, light settings) to 10 s (672 k-points, spin-polarised, light settings) on 4 vCPUs (Intel Xeon), summing to 34 s.", "r²SCAN relaxation, 2 runs (4 atoms, 6 steps): 6 s (900 k-points) and 24 s (4,320 k-points) on 16 vCPUs (Intel Xeon).", "r²SCAN single point with band energies (4 atoms, 900 k-points, bands at 1,148 k-points): 4 s on 16 vCPUs (AMD EPYC).", "Together these used 12 vCPU-minutes."]}}